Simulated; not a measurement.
{"formula": "V4AlSnC2", "space_group": "P-6m2", "property": "plasma frequency and Fermi velocity", "method": {"name": "r²SCAN", "program": "The DFT code and BoltzTraP2 26.3.1", "known_error": "In our tests on 28 metals, its plasma frequencies missed the measured ones by 13% in the median and were mostly too high, most of all in the magnets Fe and FeSn, at 1.7 and 2.6 times the measured."}, "notes": ["BoltzTraP2 interpolated the bands from 156 irreducible k-points. The sums over the Fermi surface are at 300 K, without spin–orbit coupling. The plasma frequency is Drude's, unscreened. All electrons are taken to have one mean free path λ, which isn't calculated. Correlations that make electrons heavier are left out.", "The remaining notes are on the crystal's structure and ground state.", "r²SCAN puts grey tin, the reference for Sn, about 0.1 eV per atom too far below white tin, the metal (against the real difference in Mehl et al., arXiv:2010.07168). So a metal's formation energy can be about 0.1 eV too high for each Sn atom, as our fit to measured intermetallics also finds, with a wide scatter. That changes its energy above the hull only where elemental Sn is a competing phase."], "structure": {"cell": {"a": 2.987, "c": 13.026}, "sites": [["V", "2g", 0, 0, 0.3275], ["V", "2h", "1/3", "2/3", 0.1631], ["Al", "1a", 0, 0, 0], ["Sn", "1d", "1/3", "2/3", 0.5], ["C", "2i", "2/3", "1/3", 0.2454]], "relaxed_in": "r²SCAN", "starting_structure": "a calculated one, made by putting other elements into a structure from the Materials Project or the Crystallography Open Database and relaxing it with the learned potential PET-OMat"}, "values": {"plasma_frequency_eV": 3.74, "rms_fermi_velocity_1e5_m_per_s": 3.69, "resistivity_times_mean_free_path_1e-16_ohm_m2": 14.2, "lowest_plasma_frequency_eV": 1.73, "highest_plasma_frequency_eV": 4.41, "resistivity_times_mean_free_path_along_best_axis_1e-16_ohm_m2": 10.5, "resistivity_times_mean_free_path_along_worst_axis_1e-16_ohm_m2": 48.3}, "ground_state": {"method": "r²SCAN", "program": "dft", "energy_above_hull_meV_per_atom": 53, "magnetic_order": "none"}, "notes_on_the_results": {"notes": ["The plasma frequency is 4.41 eV in the ab plane and 1.73 along c, with a root mean square of 3.74. On their own k-mesh, these sums have 0.49 states per eV and atom at the Fermi level.", "The resistivity times λ is 10.5 × 10⁻¹⁶ Ω m² in the ab plane and 48.3 along c, with a harmonic mean of 14.2."]}, "run_times": {"this_property": ["r²SCAN single point with band energies, 2 runs (8 atoms, 507 k-points): 12 s (bands at 90 k-points) and 15 s (bands at 156 k-points) on 4 vCPUs (AMD EPYC).", "r²SCAN single point with band energies (8 atoms, 507 k-points, bands at 320 k-points): 10 s on 16 vCPUs (AMD EPYC).", "BoltzTraP2, band interpolation and Boltzmann transport, 2 runs (8 atoms, 8 bands): 7 s (90 irreducible k-points) and 7 s (156 irreducible k-points) on 4 vCPUs (AMD EPYC).", "Together these used 5.4 vCPU-minutes."]}}